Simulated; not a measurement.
{"formula": "Hf4FeCoP2", "space_group": "Pm", "property": "magnetic ground state among collinear orders", "method": {"name": "r²SCAN", "program": "dft", "known_error": "On metals of V to Ni other than oxides and halides in our tests, it told rightly whether a magnet has a net moment or is an antiferromagnet in 82 of 96, made strong magnets' net moments 14% too large on average, and gave moments to 13 of 22 that have no magnetic order. Its competing phases and elements may have used any of our builds. Put on one zero, their energies agreed within 0.13 meV per atom in nine of ten, but about one magnetic run in fifty ended in another state."}, "notes": ["The moments are spins alone, and a site's is that within a sphere whose radius is about 0.4 of its atom's shortest bond.", "A label such as Hf1 counts that element's sites, in the structure's order.", "The values with spin–orbit coupling rest on a further run, with no atom moved and the spins started along c. All the others leave it out.", "r²SCAN puts the magnetic metals Cr, Fe and Co too low in energy beside many of their compounds, so one that has been made can seem unstable, most of all where that element is among its competing phases.", "Plain r²SCAN's moments in the antiferromagnetic metals that we tested were about right where the measured ones are large, but 1 to 2 μB too high where those are about 2 μB or less. Plain r²SCAN also gives moments, small or large, to many metals that have no magnetic order."], "caution": "Some of these results are doubtful; see the notes after them.", "values": {"magnetic_order": "antiferromagnetic", "kind_of_order_is_decided_in_this_method": true, "net_moment_μB_per_formula_unit": 0.0, "site_moments_μB": {"Hf1": [0.05, -0.05], "Hf3": [0.07, -0.07], "Hf4": [0.08, -0.08], "Fe": [1.86, -1.86], "Co": [0.17, -0.17]}, "with_spin_orbit": {"sizes_of_spin_moments_μB": {"Fe": 1.86, "Co": 0.17}}, "without_it_on_the_same_k_points": {"sizes_of_spin_moments_μB": {"Fe": 1.86, "Co": 0.17}}, "list_of_orders": [{"order": "the ground state's order (spins opposed in none of the Fe–Fe pairs at 3.54 Å, none at 5.20 Å and all at 7.47 Å)", "energy_meV_per_magnetic_atom": -15.1}, {"order": "spins opposed in none of the Fe–Fe pairs at 3.54 Å, none at 5.20 Å and half at 7.47 Å", "energy_meV_per_magnetic_atom": -9.1}, {"order": "parallel spins", "energy_meV_per_magnetic_atom": 0}, {"order": "spins opposed in none of the Fe–Fe pairs at 3.54 Å, all at 5.20 Å and none at 7.47 Å", "energy_meV_per_magnetic_atom": 27}, {"order": "spins opposed in all of the Fe–Fe pairs at 3.54 Å, none at 5.20 Å and none at 7.47 Å", "energy_meV_per_magnetic_atom": 113}]}, "structure": {"cell": {"a": 5.197, "b": 3.549, "c": 7.46, "beta": 109.1}, "sites": [["Hf", "1a", 0, 0, 0], ["Hf", "1a", 0.476, 0, 0.4796], ["Hf", "1b", 0.0615, 0.5, 0.6356], ["Hf", "1b", 0.5502, 0.5, 0.1332], ["Fe", "1a", 0.4037, 0, 0.847], ["Co", "1b", 0.1339, 0.5, 0.2734], ["P", "1a", 0.9102, 0, 0.3492], ["P", "1b", 0.6382, 0.5, 0.7721]], "relaxed_in": "r²SCAN", "starting_structure": "a calculated one from the Open Quantum Materials Database"}, "ground_state": {"method": "r²SCAN", "program": "dft", "energy_above_hull_meV_per_atom": 73}, "notes_on_the_results": {"notes": ["By their coarse meshes of k-points, the list's energies can be several meV off.", "Spins are parallel out to 7.10 Å, and opposed in all of the Fe–Fe pairs at 7.46 Å and in all at 7.57 Å. The spins form alternating (001) layers, 7.0 Å apart.", "This is the lowest state found from 16 collinear starts. The list's distances and energies, per Fe, are from rougher runs with fewer k-points, on the structure relaxed from parallel spins. With the two compared states relaxed and with the full k-points, this state lies 15.6 meV per Fe below parallel spins. The list leaves out further states, from +38 up."]}}